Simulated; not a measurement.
{"formula": "TeS2", "space_group": "P-3m1", "property": "electric field gradients and quadrupole couplings", "method": {"name": "r²SCAN+rVV10", "program": "dft", "known_error": "In our tests on 74 crystals, 83 quadrupole couplings of various elements lay typically 10% from the measured ones, and within 25% four times in five, though small ones can be far off."}, "notes": ["The gradients are for atoms at rest. Vzz is the tensor's principal value of largest size. A coupling is the size of eQVzz/h, for the isotope's tabulated quadrupole moment Q (Stone, IAEA, INDC(NDS)-0833, 2021).", "Spin–orbit coupling is left out, which can move the gradients at and beside Te. In our tests it moved some heavy elements' by next to nothing, and Bi's in Bi₂Se₃ by over half."], "caution": "The crystal's structure or ground state is in some doubt; see the notes after the results.", "structure": {"cell": {"a": 3.795, "c": 5.901}, "sites": [["Te", "1a", 0, 0, 0], ["S", "2d", "1/3", "2/3", 0.2624]], "relaxed_in": "r²SCAN+rVV10", "starting_structure": "a calculated one from the Open Quantum Materials Database"}, "values": {"sites": {"Te": {"Vzz_1e21_V_per_m2": 1.66, "asymmetry": 0.0}, "S": {"Vzz_1e21_V_per_m2": -0.23, "asymmetry": 0.0, "Vzz_axis": "along c", "isotope": "33S", "quadrupole_coupling_size_MHz": 0.379, "highest_NQR_line_MHz": 0.19}}}, "ground_state": {"method": "r²SCAN+rVV10", "program": "dft", "energy_above_hull_meV_per_atom": 85, "magnetic_order": "none"}, "notes_on_the_results": {"notes": ["By Löwdin's projections, S's p orbital along the axis of Vzz holds 1.52 electrons, and the two across it 1.49 each on average. These counts move charge from anions to cations, so they compare only between sites with like neighbours, and to about 0.03 electron. In our tests an imbalance of under 0.2 electron followed the gradient poorly.", "The remaining notes are on the crystal's structure and ground state.", "Another structure of this formula, one built by analogy with a form of TeSe₂, in space group C2, whose strongest bonds, judged by their lengths, form chains, lies 33 meV per atom below the crystal.", "In r²SCAN+rVV10, a gap as narrow as this crystal's is often half the real one, or less."]}, "run_times": {"this_property": ["r²SCAN+rVV10 single point with electric field gradients (3 atoms, 700 k-points): 5 s on 4 vCPUs (AMD EPYC).", "r²SCAN+rVV10 single point (3 atoms, 700 k-points): 5 s on 4 vCPUs (AMD EPYC).", "Together these used 40 vCPU-seconds."]}}